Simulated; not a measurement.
{"formula": "SrVO2(SeO3)F", "space_group": "Pbca", "property": "point defect", "of": {"defect": "V vacancy"}, "method": {"name": "r²SCAN supercell at one k-point, searched from several starting structures in PBEsol, corrected for its size, and set against HSE06's band edges", "program": "VASP 6.6.1, with our DFT code for the band edges and the permittivity, and pydefect 0.10.1 for the correction"}, "notes": ["Charges from +1 to −5 were calculated, in a supercell of 144 atoms whose images lie 12.7 Å apart. There, at one mean-value k-point, away from Γ, VASP relaxed 65 defect structures with PBEsol, and then, with r²SCAN, the best at each charge that the defect held. A relaxation stops, often at its first step in the second functional, once it is predicted to gain under 4 meV more in the first or 8 meV in the second, and that gain is counted. One that runs out of steps may have up to 50 meV left. The size correction (after Kumagai and Oba) uses a static permittivity of 7.0 to 12.9 by axis.", "Each charge's spin was chosen at a k-point that splits degenerate levels, and in PBEsol unless another came close there, so a higher one may be the true one. Only the nearest neighbours are listed, so longer bonds may be left out.", "The remaining notes are on the crystal's structure and ground state.", "In our tests on thirteen oxides of pentavalent V, the gap in r²SCAN was from 13% narrower than the measured one to 30% wider, and more often wider."], "caution": "Some of these results are doubtful; see the notes after them.", "values": {"stable_charges": null, "transition_levels": null, "formation_energy_with_fermi_level_at_valence_band_top_eV": null, "formation_energy_with_fermi_level_in_mid_gap_eV": null}, "structure": {"cell": {"a": 8.033, "b": 12.888, "c": 9.806}, "sites": [["Sr", "8c", 0.136, 0.1792, 0.2341], ["V", "8c", 0.0862, 0.5962, 0.9511], ["Se", "8c", 0.1707, 0.5915, 0.5542], ["O", "8c", 0.0484, 0.0158, 0.373], ["O", "8c", 0.1284, 0.6122, 0.391], ["O", "8c", 0.1363, 0.1545, 0.5692], ["O", "8c", 0.1859, 0.6684, 0.8428], ["O", "8c", 0.2288, 0.0387, 0.0575], ["F", "8c", 0.0982, 0.7011, 0.1061]], "relaxed_in": "r²SCAN", "starting_structure": "a measured one from the Crystallography Open Database"}, "ground_state": {"method": "r²SCAN", "program": "our DFT code", "energy_above_hull_meV_per_atom": 0, "magnetic_order": "none"}, "notes_on_the_results": {"notes": ["The band edges are HSE06's, by our DFT code, 4.5 eV apart. Aligned by the mean electrostatic potential, HSE06's valence-band top lies 0.66 eV below r²SCAN's, and its conduction-band bottom 0.56 eV above r²SCAN's, whose gap is 3.27 eV with the supercell's settings. Unless it is said below, a deep level stays put while those edges move, so its depth changes by that edge's shift.", "The defect's levels aren't settled, since at a charge of +1 and −3 a run didn't finish or didn't settle.", "The study goes on without counting those runs of the defect, so none of the numbers below is settled. As the Fermi level rises through the gap, the defect's charge goes from +1 to 0, then −1, then −3, then −5. (+1/0) lies 0.70 eV above the valence-band top and 3.78 eV below the conduction-band bottom. (0/−1) lies 1.44 eV above the valence-band top and 3.05 eV below the conduction-band bottom. (−1/−3) lies 3.64 eV above the valence-band top and 0.84 eV below the conduction-band bottom. It takes more than one electron at once (negative U), and there the charge −2 lies 0.14 eV higher. (−3/−5) lies 3.89 eV above the valence-band top and 0.60 eV below the conduction-band bottom. It takes more than one electron at once (negative U), and there the charge −4 lies 0.27 eV higher.", "At a charge of −5, one O atom nearby moves 1.1 Å, and then has 1 Se at 1.66 Å, while 4 other O atoms move 0.7 to 1.0 Å. At a charge of −3, one O atom nearby moves 1.9 Å, and then has 1 Se at 1.60 Å, while one other O atom moves 1.1 Å away from the site. At a charge of −1, with two unpaired electrons and 95% of the atoms' spin on two O, one O atom nearby moves 1.1 Å, and then has 1 O at 1.23 Å, while one other O atom moves 0.5 Å. At a charge of 0, with three unpaired electrons and 63% of the atoms' spin on two O, one O atom nearby moves 1.1 Å, and then has 1 O at 1.23 Å. At a charge of +1, one O atom nearby moves 1.7 Å, into the empty site, and then has 2 O at 1.35 to 1.46 Å, and 4 atoms have between them formed 3 O–O bonds of 1.35 to 1.56 Å.", "Formation energy, not settled: 4.56 eV with the Fermi level in mid-gap (4.67 eV at the valence-band top and −0.56 eV at the conduction-band bottom), under the conditions of growth that favour the defect most, with a chemical potential, counted from the element at 0 K, of −6.12 eV for V, in equilibrium with O₂ gas at 1000 K and 1 bar, solid SrF₂ from the Materials Project and solid SrSe₂O₅ from the Materials Project. Under the conditions that favour it least, it costs 0.57 eV more. Where the energy is below zero, the defect would form until it had moved the Fermi level.", "At a charge of 0 the defect can capture an electron from the conduction-band bottom, which frees 3.05 eV. Its luminescence isn't settled, since its levels aren't, so these numbers are only for information. The atoms then move, by 4.6 amu^½ Å in mass-weighted distance, and give 1.04 eV to phonons, so the emission peaks at 2.00 eV. Of that relaxation, 0.28 eV is the correction for the cell's size, mostly for the ions' polarisation beyond it. The motion and its forces are only those within the cell. By the forces that set off that motion, the phonons' mean energy is 58 meV, and so the Huang–Rhys factor is 18. That makes the band 0.58 eV wide at half its height in the cold, and 0.64 eV at 300 K. The two states' parabolas cross 0.96 eV up, which is the classical barrier to capture without light. Any error in HSE06's gap passes into these energies.", "At a charge of +1 and −3 at least one starting structure didn't settle, or rearranged the whole cell, and is left out. At a charge of −3 or above, the vacancy's holes can bond the anions around it in many ways. So further starting structures brought those anions together, or moved one towards the empty site. The most promising new structures, if any, were also relaxed in r²SCAN, and count where it finds them clearly lower. A still lower one isn't ruled out. At a charge of −5 the correction for the cell's size is 3.8 eV. It takes the charge as a point, and hasn't been tested here at so high a charge, so what rests on that state is less sure than usual."], "on_the_method": {"known_error": "This sort of defect wasn't checked systematically, but donors' levels deeper than 0.1 eV were 0.4 eV from measured ones on average, and anion vacancies' 0.6 eV; formation energies were 0.5 eV off for Schottky and Frenkel pairs, nearly all in halides, and a like calculation of neutral oxygen vacancies was 0.8 eV off."}}, "run_times": {"this_property": ["Our DFT code, r²SCAN single point (72 atoms, 12 k-points): 19 s on 16 vCPUs (AMD EPYC).", "Our DFT code, HSE06 single point with band energies (72 atoms, 4 k-points, bands at 1 k-point): 4.0 min on 32 vCPUs (AMD EPYC).", "Our DFT code, r²SCAN single point with band energies (72 atoms, 24 k-points, bands at 4 k-points): 27 s on 16 vCPUs (AMD EPYC).", "Our DFT code, r²SCAN DFPT Γ-point phonons, permittivity and Born charges with their ground state (72 atoms, 12 k-points, further k-points of its own for the field's response): 7.2 min on 16 vCPUs (AMD EPYC).", "pydefect, finite-size charge corrections, 65 runs: 2 to 5 s each on 4 vCPUs, summing to 2.8 min.", "Its runs, timed or not, include those on the perfect crystal, and any on an element, but not those behind its hull of competing phases."]}}